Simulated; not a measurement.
{"series": "Responses to fields and strains: Fluorite oxides with 12 Ce on cation sites, in a cell of 32 formula units, stress-free", "what_changes": "the host", "about": "These values are gathered from the members' own records, and the series may have further members that aren't given here. A pair of members is compared in the methods that have both. The methods disagree on it if two put it in opposite orders, each by more than any stated margin, and it's otherwise too close to tell if one is within that margin. Signs are counted likewise. A percentage is null where the mean size is within the margin. Agreement between methods doesn't show that they're right.", "quantities": [{"quantity": "the tetragonal phase's mean static permittivity", "methods_and_checks": ["DFT, for one domain at 0 K, from structures that the learned potential PET-MAD proposed. Each functional has its own relaxations. Against measurements, the static permittivity of stress-free cells in r²SCAN+rVV10 had errors of −31 to +145% (8 values) in HfO2 and its alloys and −11 to +27% (6 values) in ZrO2 and its alloys."], "members": [{"member": "Hf0.5Zr0.5O2", "note": "In r²SCAN+rVV10, r²SCAN, LDA and HSE06 the tetragonal cell has distorted with the cell's own period, and only 35 to 75% of the Hf and Zr that could have eight bonds keep them. That can halve its permittivity.", "r²SCAN+rVV10": 41.8, "r²SCAN": 35.3, "PBEsol": 45.1, "LDA": 34.4, "HSE06": 33.5}, {"member": "HfO2", "note": "In every method the tetragonal cell has distorted with the cell's own period, and only 25 to 35% of the Hf and Zr that could have eight bonds keep them. That can halve its permittivity.", "r²SCAN+rVV10": 30.3, "r²SCAN": 31.2, "PBEsol": 32.2, "LDA": 33.7, "HSE06": 30.7}, {"member": "ZrO2", "note": "In r²SCAN the tetragonal cell has distorted with the cell's own period, and only 75% of the Hf and Zr that could have eight bonds keep them. That can halve its permittivity. The other methods are in a less distorted form.", "r²SCAN+rVV10": 45.4, "r²SCAN": 46.0, "PBEsol": 44.4, "LDA": 35.8, "HSE06": 45.3}], "agreement": {"margin": 0.4, "all methods": {"on_each_member's_sign": {"agree": 3, "disagree": 0}, "on_each_pair's_order": {"agree": 2, "disagree": 1}}, "r²SCAN against r²SCAN+rVV10": {"on_each_member's_sign": {"agree": 3, "disagree": 0}, "on_each_pair's_order": {"agree": 3, "disagree": 0}, "mean_difference": -1.67, "mean_absolute_difference_as_percent_of_the_mean_size": 6.8, "mean_absolute_difference_in_changes_between_members_as_percent_of_their_mean_size": 49.0}, "PBEsol against r²SCAN+rVV10": {"on_each_member's_sign": {"agree": 3, "disagree": 0}, "on_each_pair's_order": {"agree": 2, "disagree": 1}, "mean_difference": 1.4, "mean_absolute_difference_as_percent_of_the_mean_size": 5.3, "mean_absolute_difference_in_changes_between_members_as_percent_of_their_mean_size": 28.5}, "LDA against r²SCAN+rVV10": {"on_each_member's_sign": {"agree": 3, "disagree": 0}, "on_each_pair's_order": {"agree": 3, "disagree": 0}, "mean_difference": -4.53, "mean_absolute_difference_as_percent_of_the_mean_size": 17.4, "mean_absolute_difference_in_changes_between_members_as_percent_of_their_mean_size": 86.1}, "HSE06 against r²SCAN+rVV10": {"on_each_member's_sign": {"agree": 3, "disagree": 0}, "on_each_pair's_order": {"agree": 3, "disagree": 0}, "mean_difference": -2.67, "mean_absolute_difference_as_percent_of_the_mean_size": 7.5, "mean_absolute_difference_in_changes_between_members_as_percent_of_their_mean_size": 57.6}}}]}